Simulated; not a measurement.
{"formula": "URuS3", "space_group": "Pnma", "property": "Mössbauer parameters", "of": {"nucleus": "99Ru"}, "method": {"name": "r²SCAN", "program": "dft", "known_error": "In our tests its isomer shifts missed 11 measured ones by 0.06 mm/s on average, of a range of 1.9."}, "notes": ["The parameters are for atoms at rest. Velocities are for the γ ray of 89.4 keV. The coupling is eQVzz, for the excited level's tabulated quadrupole moment Q of +231 mb (Stone, IAEA, INDC(NDS)-0833, 2021).", "The hyperfine field rests on the calculated magnetic order, leaves out its orbital and dipolar parts, which can be as large, and isn't given as a value. In our tests on two oxides, with parallel spins, it was 0.9 and 2.9 times the measured one.", "The isomer shift is against Ru metal, from the density at the nucleus by a straight line that is fitted to the measured shifts of 11 sites. Four of those are complex ions, which we calculated in salts of our own choice. We haven't compared this nucleus's calculated couplings with measured ones.", "Spin–orbit coupling is left out, which can move the gradients at and beside U. In our tests it moved some heavy elements' by next to nothing, and Bi's in Bi₂Se₃ by over half.", "The gradients are those of the magnetic state, whose order, uneven filling of the orbitals or slight distortion can give a site a gradient or an asymmetry that the structure's symmetry forbids.", "The remaining notes are on the crystal's structure and ground state.", "A partly filled 5f shell has several states in r²SCAN, and a calculation can end in one that is up to 0.1 eV per atom above the lowest, with another gap and another ranking of the magnetic orders.", "The ground state's moments on uranium are the spins alone, without the orbital moments that spin–orbit coupling brings. The real moments on uranium, and their order, may be quite different, or they may vanish.", "r²SCAN puts the filled 5f levels of uranium too high and the empty ones too low, so the real gap may be much wider than r²SCAN's.", "r²SCAN can choose the wrong magnetic order, or give one to a crystal that really has none."], "caution": "The crystal's structure or ground state is in some doubt; see the notes after the results.", "structure": {"cell": {"a": 6.942, "b": 8.845, "c": 5.969}, "sites": [["U", "4c", 0.1166, 0.25, 0.4335], ["Ru", "4a", 0, 0, 0], ["S", "4c", 0.4563, 0.25, 0.6456], ["S", "8d", 0.1846, 0.5567, 0.6568]], "relaxed_in": "r²SCAN", "starting_structure": "a calculated one from the Materials Project"}, "values": {"sites": {"Ru": {"isomer_shift_mm_per_s": -0.68, "quadrupole_coupling_mm_per_s": -0.52, "Vzz_1e21_V_per_m2": -6.73, "asymmetry": 0.4, "Vzz_axis": "towards a neighbouring S", "contact_hyperfine_field_T": null}}}, "ground_state": {"method": "r²SCAN", "program": "dft", "energy_above_hull_meV_per_atom": 4, "magnetic_order": "antiferromagnetic"}, "notes_on_the_results": {"notes": ["At Ru the calculation gives a contact hyperfine field of size 0.0 to 0.4 T.", "By Löwdin's projections, Ru's d orbitals hold 7.26 electrons, and dxy + dx²−y² − (dxz + dyz)/2 − dz² is −0.07, with z along the axis of Vzz. These counts move charge from anions to cations, so they compare only between sites with like neighbours, and to about 0.03 electron. A positive imbalance makes Vzz more positive, but uneven p orbitals, which aren't counted, often outweigh it.", "The remaining notes are on the crystal's structure and ground state.", "The ground state's band edges weren't searched for again with spin–orbit coupling, so its gap with that may be too wide."]}, "run_times": {"this_property": ["r²SCAN single point with electric field gradients (40 atoms, 60 k-points, spin-polarised): 11 min on 32 vCPUs (AMD EPYC).", "r²SCAN single point (40 atoms, 60 k-points, spin-polarised): 12 min on 32 vCPUs (AMD EPYC).", "Together these used 12 vCPU-hours."]}}